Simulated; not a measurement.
{"formula": "BaCuSn2", "space_group": "Cmcm", "property": "surface energy and work function", "of": {"face": "(0 1 0)", "terminations": ["half a plane of Ba, with Cu at 1.37 Å beneath it as cut", "half a plane of Ba, with Sn at 1.28 Å beneath it as cut"]}, "method": {"name": "r²SCAN on a slab", "program": "dft", "known_error": "In our r²SCAN tests, work functions were 0.2 eV too low on average and up to 0.7 (37 faces of 16 crystals), and five elements' mean surface energies within 21% of measurement; compounds' are untested."}, "notes": ["The surface stress is rough: in our test on one face of a metal, it went from 0.8 to 1.9 N/m with the mesh and the thickness.", "The cut leaves half of one plane on each side, and a face that ends in a whole plane can have very different values.", "The cut breaks 22.1 Ba–Sn (3.60 to 3.82 Å), 8.9 Ba–Cu (3.63 Å) and 4.4 Cu–Sn (2.65 Å) bonds per nm², for the two new faces together.", "The slab's two sides differ, so its energy and stress are their means, and any pair of numbers is in the order of the terminations.", "The slab is bare and stoichiometric. A learned potential (PET-OMat) chose its cut and starting positions, from which r²SCAN relaxed it, with its middle held. A reconstruction may have been missed, and no other thickness was tried.", "The values leave out spin–orbit coupling."], "structure": {"cell": {"a": 4.832, "b": 19.423, "c": 4.672}, "sites": [["Ba", "4c", 0, 0.109, 0.25], ["Cu", "4c", 0, 0.3204, 0.25], ["Sn", "4c", 0, 0.4568, 0.25], ["Sn", "4c", 0, 0.7491, 0.25]], "relaxed_in": "r²SCAN", "starting_structure": "a calculated one from the Materials Project", "slab": {"atoms": 32, "thickness_A": 19.4, "surface_cell": {"a": 6.72, "b": 6.72, "gamma": 88.1}}}, "values": {"mean_surface_energy_J_per_m2": 0.84, "work_function_eV": [1.44, 2.34], "mean_tensile_surface_stress_averaged_over_directions_N_per_m": 0.1, "outer_atoms_move_out_from_slab_middle_A": [{"Ba": -0.3}, {"Ba": -0.15}]}, "ground_state": {"method": "r²SCAN", "program": "dft", "energy_above_hull_meV_per_atom": 25, "magnetic_order": "none"}, "notes_on_the_results": {"notes": ["Another cut of this face gives 0.78 J/m², as the mean of its two sides."]}, "run_times": {"this_property": ["The learned potential PET-OMat, first guess at the structure, which DFT may not use (8 atoms): 6 s on 4 vCPUs (Intel Xeon).", "The learned potential PET-OMat, screening and relaxations of candidate slabs, 3 runs (at most 112 atoms): from 30 s (1 face) to 2.0 min (13 faces) on 16 vCPUs, summing to 3.1 min.", "r²SCAN relaxation in a fixed cell, 4 runs (cell with vacuum): from 29 s (16 atoms, 64 k-points, 5 steps) to 83 s (24 atoms, 32 k-points, 7 steps) on 16 vCPUs (AMD EPYC), summing to 3.7 min.", "r²SCAN single point, 8 runs: from 27 s (8 atoms, 1,008 k-points) to 76 s (32 atoms, 81 k-points, cell with vacuum) on 16 vCPUs (AMD EPYC), summing to 5.7 min.", "Together these used 3.3 vCPU-hours.", "These runs were for 4 cuts of its faces together."]}}